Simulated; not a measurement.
{"material": "amorphous Si₁O₁.₄₅N₀.₃₆ on 4H-SiC", "family": "amorphous insulators on GaN and silicon carbide", "design": {"channel": "4H-SiC", "host": "Si", "guest": null, "share": 0.3, "nitrogen": 0.2}, "what": "one cell of amorphous Si₁O₁.₄₅N₀.₃₆", "formula": "N16O62Si43", "method": "Quenched from the melt with the learned potential PET-MAD, which also gave the vibrations, and relaxed with its cell in r²SCAN (our DFT code). The gap with vibrations is from one snapshot, so its difference from the gap at rest is noisy. A gap is at Γ. It passes over one filled level for every 20 anions, and up to as many empty ones that are spread over fewer than ten atoms. The optical permittivity is from r²SCAN in VASP.", "check_against_measurements": {"summary": "Barriers for holes were compared with 18 photoemission values from three groups, mostly of simple oxides on GaN. A change of insulator within one group's values was 0.63 eV off, against 1.03 eV for predicting no change, but among the metal oxides alone it was hardly better than predicting no change. Barriers for electrons failed the same check (1.6 eV off, no better than no change), and oxynitrides, the interface's own dipole and the other properties are unchecked.", "properties": {"barrier for holes": {"bar": "missed, with an error in a change of 0.63 eV, where 0.5 was allowed and predicting no change gives 1.03", "least_change_taken_as_resolved": "0.65 eV"}}, "failed": {"barrier for electrons": "an error in a change of 1.63 eV, against a bar of 0.50 and 1.60 for predicting no change"}}, "known_limit": "Against 12 measured cases on GaN and SiC, ten of this method's conduction edges were within about 0.8 eV, as often high as low. MgO's was about 3 eV too low, and that of an oxide of Al and Ti 1.5 eV too high. So a change in the barrier for electrons between insulators was no better than predicting none.", "caveats": ["By our own rule, a cell is partly crystallised if its cations' strongest Bragg peak is over half a perfect crystal's. Glassy ones have 0.15 to 0.4 of it, and some lie between.", "The hybrid's gaps of these glasses can miss those of real films by about 2 eV either way. Silica's is 9.9 eV against a measured 8.9 (Afanas'ev and Stesmans, 2000), and MgO's barriers on GaN are 2.3 eV for holes and 0.1 for electrons, against a measured 1.2 and 2.8 (Supardan and colleagues, 2019)."], "quench_ps": 13.8, "partly_crystallised": false, "density_g_cm3": 2.554, "optical_permittivity_zz": 2.579, "gap_ev": {"r2scan": 4.561, "hse06": 5.527, "dielectric_dependent_pbe0": 7.582, "dielectric_dependent_pbe0_with_vibrations": 7.037}, "cations": {"Si": {"anions_around": 4.023, "median_bond_angstrom": 1.635}}, "largest_force_left_ev_angstrom": 0.025, "structure_from_learned_potential": {"lattice_angstrom": [[11.648, 0.0, 0.0], [0.0, 11.648, 0.0], [0.0, 0.0, 11.648]], "sites_fractional": [["Si", 0.3857, 0.3211, 0.6188], ["Si", 0.5434, 0.3037, 0.4296], ["N", 0.0409, 0.3897, 0.8981], ["Si", 0.7155, 0.1436, 0.5538], ["N", 0.6015, 0.0607, 0.2882], ["N", 0.9656, 0.7915, 0.3492], ["O", 0.7507, 0.8863, 0.0304], ["Si", 0.8875, 0.4618, 0.1886], ["Si", 0.029, 0.5372, 0.8667], ["O", 0.9543, 0.2131, 0.3231], ["Si", 0.6171, 0.928, 0.3261], ["O", 0.7659, 0.9442, 0.8194], ["Si", 0.6184, 0.9014, 0.0679], ["N", 0.9616, 0.8358, 0.9354], ["N", 0.5876, 0.8426, 0.6842], ["O", 0.5378, 0.8859, 0.4366], ["Si", 0.0543, 0.2956, 0.7855], ["O", 0.3642, 0.6654, 0.0004], ["O", 0.6925, 0.4927, 0.9112], ["Si", 0.9052, 0.2134, 0.1926], ["O", 0.7283, 0.2299, 0.6629], ["O", 0.1328, 0.9355, 0.7411], ["O", 0.3025, 0.0704, 0.781], ["O", 0.2824, 0.5794, 0.8171], ["O", 0.402, 0.2987, 0.1301], ["Si", 0.4929, 0.7119, 0.9729], ["O", 0.2398, 0.1392, 0.1334], ["O", 0.9405, 0.5081, 0.3083], ["Si", 0.3087, 0.2202, 0.3925], ["O", 0.5345, 0.2418, 0.9568], ["O", 0.2525, 0.5583, 0.5944], ["Si", 0.06, 0.354, 0.0372], ["Si", 0.9733, 0.7308, 0.4878], ["O", 0.9033, 0.0527, 0.9601], ["O", 0.2643, 0.7834, 0.612], ["Si", 0.7686, 0.5425, 0.7987], ["O", 0.8922, 0.5765, 0.8571], ["O", 0.841, 0.1142, 0.4966], ["Si", 0.6372, 0.7082, 0.1992], ["Si", 0.9328, 0.2133, 0.4608], ["O", 0.7476, 0.8963, 0.3683], ["O", 0.3126, 0.7046, 0.2104], ["O", 0.876, 0.3292, 0.5221], ["Si", 0.2411, 0.6536, 0.9253], ["N", 0.1079, 0.8333, 0.1403], ["Si", 0.2468, 0.8259, 0.2001], ["O", 0.2445, 0.2932, 0.2913], ["Si", 0.4261, 0.078, 0.7172], ["O", 0.6898, 0.6359, 0.7307], ["O", 0.4907, 0.3717, 0.5388], ["N", 0.2794, 0.2776, 0.5223], ["N", 0.136, 0.3585, 0.6838], ["O", 0.0571, 0.0063, 0.3209], ["Si", 0.8513, 0.922, 0.9337], ["O", 0.1679, 0.9757, 0.5311], ["Si", 0.0266, 0.114, 0.9726], ["O", 0.4444, 0.2269, 0.3716], ["O", 0.2004, 0.7884, 0.9276], ["O", 0.0934, 0.399, 0.4474], ["Si", 0.3335, 0.6672, 0.5692], ["Si", 0.5169, 0.4913, 0.2542], ["Si", 0.6518, 0.9644, 0.7445], ["Si", 0.5283, 0.3042, 0.0809], ["O", 0.4642, 0.6629, 0.6241], ["Si", 0.5172, 0.1014, 0.945], ["Si", 0.2767, 0.0313, 0.0565], ["O", 0.5697, 0.6149, 0.2773], ["O", 0.088, 0.5571, 0.7444], ["O", 0.5616, 0.4464, 0.1059], ["O", 0.836, 0.3343, 0.1942], ["N", 0.2033, 0.8582, 0.335], ["O", 0.6273, 0.2479, 0.1548], ["O", 0.1947, 0.3544, 0.075], ["N", 0.1492, 0.0024, 0.9721], ["O", 0.0327, 0.6073, 0.4866], ["N", 0.0915, 0.1634, 0.847], ["O", 0.9272, 0.2684, 0.737], ["O", 0.7655, 0.7058, 0.2548], ["O", 0.3885, 0.0742, 0.9872], ["O", 0.0579, 0.1983, 0.522], ["Si", 0.82, 0.7801, 0.3597], ["N", 0.5406, 0.0456, 0.8135], ["Si", 0.6715, 0.5322, 0.0406], ["Si", 0.0889, 0.8492, 0.9915], ["Si", 0.2205, 0.4929, 0.7159], ["O", 0.8074, 0.1158, 0.1715], ["O", 0.6047, 0.0472, 0.0514], ["O", 0.6494, 0.223, 0.4598], ["Si", 0.2989, 0.6087, 0.3107], ["O", 0.116, 0.5957, 0.9645], ["O", 0.3201, 0.9216, 0.129], ["O", 0.7808, 0.5277, 0.1247], ["O", 0.4438, 0.208, 0.6773], ["O", 0.5185, 0.8505, 0.9848], ["O", 0.5128, 0.6789, 0.8423], ["O", 0.7883, 0.4443, 0.7042], ["O", 0.4268, 0.9907, 0.6082], ["O", 0.2725, 0.0885, 0.3729], ["Si", 0.2681, 0.2728, 0.1576], ["Si", 0.0587, 0.5165, 0.3865], ["O", 0.3808, 0.5012, 0.2651], ["N", 0.5918, 0.846, 0.2025], ["Si", 0.0615, 0.87, 0.2769], ["N", 0.6544, 0.0237, 0.6056], ["Si", 0.5472, 0.9278, 0.5682], ["O", 0.9971, 0.4564, 0.1057], ["Si", 0.5645, 0.7025, 0.7158], ["Si", 0.8309, 0.3232, 0.6559], ["Si", 0.173, 0.0422, 0.8196], ["Si", 0.1536, 0.8694, 0.619], ["N", 0.6074, 0.6608, 0.0598], ["N", 0.0048, 0.2182, 0.0779], ["O", 0.3433, 0.4071, 0.7161], ["O", 0.3482, 0.6595, 0.4296], ["O", 0.5791, 0.3988, 0.3324], ["Si", 0.1799, 0.9902, 0.3948], ["O", 0.1682, 0.5624, 0.3123], ["O", 0.8317, 0.7203, 0.4883], ["Si", 0.139, 0.3115, 0.5472], ["Si", 0.6686, 0.1206, 0.1859], ["O", 0.0342, 0.8042, 0.5872]]}, "structure_after_r2scan": {"lattice_angstrom": [[11.407, 0.016, -0.133], [0.016, 11.951, -0.038], [-0.133, -0.038, 11.56]], "sites_fractional": [["Si", 0.3934, 0.3241, 0.6196], ["Si", 0.5468, 0.3034, 0.4262], ["N", 0.0375, 0.3885, 0.9002], ["Si", 0.7145, 0.1425, 0.5521], ["N", 0.5989, 0.0529, 0.2858], ["N", 0.9694, 0.7921, 0.3513], ["O", 0.7524, 0.887, 0.0344], ["Si", 0.8881, 0.4575, 0.19], ["Si", 0.0289, 0.5319, 0.8679], ["O", 0.9546, 0.2157, 0.3257], ["Si", 0.6136, 0.9237, 0.3238], ["O", 0.7647, 0.9459, 0.8211], ["Si", 0.6176, 0.9008, 0.0694], ["N", 0.9604, 0.8355, 0.931], ["N", 0.5859, 0.8466, 0.6807], ["O", 0.5316, 0.8857, 0.4333], ["Si", 0.0543, 0.2959, 0.7874], ["O", 0.367, 0.6655, 0.0032], ["O", 0.686, 0.4934, 0.9054], ["Si", 0.9043, 0.2146, 0.1935], ["O", 0.7218, 0.2306, 0.6605], ["O", 0.1369, 0.9353, 0.7455], ["O", 0.3001, 0.0797, 0.7768], ["O", 0.2854, 0.5768, 0.8227], ["O", 0.4053, 0.2988, 0.1337], ["Si", 0.494, 0.7139, 0.9694], ["O", 0.2469, 0.1349, 0.1383], ["O", 0.9342, 0.5064, 0.3129], ["Si", 0.3064, 0.2232, 0.3938], ["O", 0.5369, 0.2379, 0.958], ["O", 0.2528, 0.5608, 0.5979], ["Si", 0.0596, 0.3496, 0.0387], ["Si", 0.9758, 0.7311, 0.4894], ["O", 0.9028, 0.0495, 0.965], ["O", 0.2655, 0.7837, 0.6128], ["Si", 0.7641, 0.5416, 0.7948], ["O", 0.8904, 0.5721, 0.8562], ["O", 0.8448, 0.1153, 0.5013], ["Si", 0.6364, 0.7058, 0.1962], ["Si", 0.9318, 0.2154, 0.4634], ["O", 0.747, 0.8927, 0.3683], ["O", 0.3061, 0.706, 0.2104], ["O", 0.8699, 0.3285, 0.5203], ["Si", 0.2405, 0.6525, 0.9284], ["N", 0.1078, 0.8383, 0.1407], ["Si", 0.25, 0.8298, 0.2025], ["O", 0.2389, 0.2915, 0.2897], ["Si", 0.4253, 0.0832, 0.7132], ["O", 0.6906, 0.6398, 0.7285], ["O", 0.5009, 0.3688, 0.5395], ["N", 0.2827, 0.2855, 0.522], ["N", 0.1413, 0.3574, 0.6904], ["O", 0.0523, 0.0051, 0.3233], ["Si", 0.8508, 0.9221, 0.9361], ["O", 0.1651, 0.9749, 0.5349], ["Si", 0.026, 0.1136, 0.974], ["O", 0.4439, 0.2284, 0.3689], ["O", 0.1997, 0.7844, 0.9297], ["O", 0.0908, 0.404, 0.4541], ["Si", 0.3309, 0.6678, 0.5682], ["Si", 0.5174, 0.4907, 0.2516], ["Si", 0.6504, 0.9664, 0.7424], ["Si", 0.5318, 0.3019, 0.0821], ["O", 0.4667, 0.6652, 0.6175], ["Si", 0.5192, 0.1012, 0.9443], ["Si", 0.2802, 0.0296, 0.0591], ["O", 0.5731, 0.6109, 0.2732], ["O", 0.0878, 0.5502, 0.7456], ["O", 0.5645, 0.4425, 0.1036], ["O", 0.8344, 0.3332, 0.1909], ["N", 0.2092, 0.8669, 0.3366], ["O", 0.6272, 0.242, 0.1612], ["O", 0.199, 0.3436, 0.0676], ["N", 0.1508, 0.0031, 0.9718], ["O", 0.0368, 0.611, 0.4879], ["N", 0.0883, 0.1634, 0.8481], ["O", 0.9245, 0.2726, 0.7348], ["O", 0.768, 0.7059, 0.2518], ["O", 0.3896, 0.0718, 0.9861], ["O", 0.0605, 0.2045, 0.5259], ["Si", 0.8209, 0.7796, 0.3586], ["N", 0.5406, 0.0475, 0.8115], ["Si", 0.6702, 0.5311, 0.0367], ["Si", 0.0892, 0.8501, 0.9907], ["Si", 0.2255, 0.4929, 0.7184], ["O", 0.8086, 0.1153, 0.1747], ["O", 0.6068, 0.0447, 0.052], ["O", 0.6528, 0.219, 0.451], ["Si", 0.2947, 0.6083, 0.3064], ["O", 0.116, 0.5931, 0.967], ["O", 0.3252, 0.9209, 0.1301], ["O", 0.7835, 0.5249, 0.1211], ["O", 0.447, 0.2102, 0.6772], ["O", 0.5191, 0.8495, 0.981], ["O", 0.5093, 0.6866, 0.8365], ["O", 0.7788, 0.4437, 0.7], ["O", 0.4229, 0.9971, 0.6033], ["O", 0.2681, 0.0943, 0.3819], ["Si", 0.2705, 0.2674, 0.1576], ["Si", 0.057, 0.5176, 0.3898], ["O", 0.3787, 0.5042, 0.2603], ["N", 0.5879, 0.8406, 0.2003], ["Si", 0.0624, 0.8724, 0.2786], ["N", 0.6538, 0.0244, 0.6028], ["Si", 0.5432, 0.9308, 0.5644], ["O", 0.0042, 0.4487, 0.1149], ["Si", 0.5653, 0.7088, 0.712], ["Si", 0.8232, 0.3245, 0.6538], ["Si", 0.1725, 0.0454, 0.82], ["Si", 0.1547, 0.8706, 0.6219], ["N", 0.6085, 0.6582, 0.0557], ["N", 0.0036, 0.2172, 0.0782], ["O", 0.3531, 0.4119, 0.715], ["O", 0.3418, 0.6587, 0.428], ["O", 0.5792, 0.3989, 0.3308], ["Si", 0.1795, 0.9936, 0.3986], ["O", 0.1634, 0.5591, 0.3091], ["O", 0.8321, 0.7196, 0.4867], ["Si", 0.1408, 0.3163, 0.5511], ["Si", 0.6673, 0.1155, 0.1872], ["O", 0.0338, 0.8043, 0.5921]]}, "run_times": ["r²SCAN and HSE06 on the channel's crystal in our DFT code (8 atoms): 8 s on 16 vCPUs (Intel Xeon).", "melt, quench and vibrations of the glass with PET-MAD, 6 runs (121 atoms): 1,526 to 1,768 s each on 4 vCPUs (Intel Xeon).", "r²SCAN relaxation of the glass in our DFT code, 6 runs (121 atoms): 119 to 493 s each on 16 vCPUs (AMD EPYC, Intel Xeon).", "levels of the glass in our DFT code, once with HSE06 and twice with dielectric-dependent PBE0, 6 runs (121 atoms): 172 to 542 s each on 16 vCPUs (AMD EPYC, Intel Xeon).", "melt and quench of the insulator on the channel with PET-MAD, 10 runs (289 atoms): 867 to 2,066 s each on 16 vCPUs (AMD EPYC, Intel Xeon).", "r²SCAN relaxation of the stack in our DFT code, 10 runs (385 atoms): 132 to 628 s each on 16 vCPUs (AMD EPYC, Intel Xeon)."]}